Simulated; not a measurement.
{"formula": "Y6WO12", "space_group": "R-3", "property": "spin–orbit splittings at the band edges", "method": {"name": "r²SCAN with spin–orbit coupling", "program": "dft", "known_error": "In our tests on 11 semiconductors with no atom heavier than tellurium, r²SCAN's split-off energies were typically 5% under the measured ones (in Carrier and Wei, arXiv:cond-mat/0403409), while its gaps are usually too narrow, and its spin splittings have had only one test against measurement (Sakano et al., arXiv:1205.3005)."}, "notes": ["The bands, and so the gap, were made self-consistent with spin–orbit coupling, with no atom moved.", "The crystal has an inversion, which with time reversal keeps every level twofold, so no band's spins are split.", "Coordinates of k are in the reciprocal axes of the conventional cell.", "The remaining notes are on the crystal's structure and ground state.", "In a wide-gap oxide of Ti, V, Nb, Ta, Mo or W, the gap in r²SCAN is typically 0 to 15% below the measured edge of absorption, by our tests."], "values": {"r²SCAN_gap_without_the_coupling_eV": 3.49, "r²SCAN_gap_with_the_coupling_eV": 3.39, "valence_top_at": "near k = (0.46, −0.41, 0.18)", "conduction_bottom_at": "near k = (0.02, 0, 1.02)", "valence_spin_splitting_meV": 0, "valence_spin_splitting_coefficient_α_eV_Å": 0, "conduction_spin_splitting_meV": 0, "conduction_spin_splitting_coefficient_α_eV_Å": 0}, "structure": {"cell": {"a": 9.762, "c": 9.323}, "sites": [["Y", "18f", 0.0419, 0.2546, 0.6439], ["W", "3a", 0, 0, 0], ["O", "18f", 0.0318, 0.2234, 0.4002], ["O", "18f", 0.0377, 0.1825, 0.8878]], "relaxed_in": "r²SCAN", "starting_structure": "a measured one from the Crystallography Open Database"}, "ground_state": {"method": "r²SCAN", "program": "dft", "energy_above_hull_meV_per_atom": 0, "magnetic_order": "none"}, "notes_on_the_results": {"notes": ["Without the coupling, neither edge is a threefold level that lies clear of the other bands, so no split-off energy is given."]}, "run_times": {"this_property": ["r²SCAN+SOC single point with band energies (19 atoms, 54 k-points, with a search for the band edges): 9.5 min on 16 vCPUs (Intel Xeon)."]}}